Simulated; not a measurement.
{"formula": "Zn2GaV3O8", "space_group": "R-3", "property": "altermagnetism and spin splitting", "method": {"name": "r²SCAN+U (U = 1 eV on V)", "program": "dft", "known_error": "Its classing of a given order agreed with a second analysis for all 137 antiferromagnets in our tests, so it is as sure as the calculated order and structure."}, "notes": ["The remaining notes are on the crystal's structure and ground state.", "In our tests on oxides, the gap in r²SCAN with a U missed measured ones by 0.5 eV on average, and was about as often too wide as too narrow.", "r²SCAN+U can choose the wrong magnetic order, or give one to a crystal that really has none.", "With a U, an order of the d orbitals can distort a crystal far more than it really does."], "structure": {"cell": {"a": 5.915, "c": 14.672}, "sites": [["Zn", "6c", 0, 0, 0.3744], ["Ga", "3a", 0, 0, 0], ["V", "9d", 0.5, 0, 0.5], ["O", "6c", 0, 0, 0.2387], ["O", "18f", 0.0298, 0.5068, 0.7513]], "relaxed_in": "r²SCAN+U (U = 1 eV on V)", "starting_structure": "a guess, made by putting other elements into another crystal's structure, and relaxing or resizing it with learned potentials"}, "values": {"is_altermagnet": false, "largest_spin_moment_within_a_sphere_μB": 1.53}, "ground_state": {"method": "r²SCAN+U", "program": "dft", "energy_above_hull_meV_per_atom": 8, "magnetic_order": "antiferromagnetic"}, "notes_on_the_results": {"notes": ["In the calculated order, spins are parallel out to 5.12 Å, and opposed in all of the V–V pairs at 5.18 Å and in none at 5.91 Å. The real crystal's pattern can be another.", "It isn't an altermagnet, since a translation takes one spin's atoms to the other's, which makes the two spins' bands the same at every k-point. None of the orders that were searched is one.", "The remaining notes are on the crystal's structure and ground state.", "The crystal's structure is within 0.1 Å of space group R-3m.", "The crystal's relaxation began in space group R-3m with 14 atoms in the primitive cell, and didn't keep that symmetry."]}}